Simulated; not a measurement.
{"formula": "Ca3Co3(AsO4)4", "space_group": "P2_1/c", "property": "refractive index and optical absorption", "method": {"name": "r²SCAN+U by independent particles, moved to HSE06's gap, without excitons, local fields, phonons or spin–orbit coupling", "program": "dft", "known_error": "We have no test on magnets, and in our tests on 54 other crystals with direct gaps over 1.2 eV, it missed the refractive index measured below the gap by 3% on average."}, "notes": ["In a magnet one shift for all transitions is crude, and those within an ion's own shell, which colour many such crystals, are missing.", "The onsets share the error of HSE06's gap. In our tests on 44 magnetic insulators of 3d metals, HSE06 missed the measured gap, mostly an edge of absorption, by 0.7 eV on average, and was usually too wide.", "The remaining notes are on the crystal's structure and ground state.", "In our tests on oxides, the gap in r²SCAN with a U missed measured ones by 0.5 eV on average, and was about as often too wide as too narrow.", "r²SCAN+U can choose the wrong magnetic order, or give one to a crystal that really has none."], "values": {"refractive_index_at_long_wavelengths": 1.76, "electronic_permittivity": 3.1, "refractive_index_at_589_nm": 1.79, "refractive_index_at_589_nm_by_polarisation": {"nearly perpendicular to the bc plane": 1.77, "along b": 1.79, "at 6° from c": 1.8}, "birefringence_at_long_wavelengths": 0.023, "birefringence_at_589_nm": 0.025, "abbe_number": 42, "onset_of_direct_absorption_at_1_per_μm_eV": 4.33, "onset_above_band_gap_eV": 0.13, "onset_of_direct_absorption_at_10_per_μm_eV": 5.84, "direct_absorption_at_589_nm_per_μm": 0, "efficiency_of_an_ideal_solar_cell_0.5_μm_thick_by_direct_absorption_percent": 0.0}, "structure": {"cell": {"a": 9.024, "b": 5.066, "c": 17.143, "beta": 116.88}, "sites": [["Ca", "2a", 0, 0, 0], ["Ca", "4e", 0.3135, 0.0379, 0.2699], ["Co", "2d", 0.5, 0, 0.5], ["Co", "4e", 0.1966, 0.5216, 0.3745], ["As", "4e", 0.038, 0.5166, 0.1548], ["As", "4e", 0.4352, 0.5128, 0.5957], ["O", "4e", 0.0289, 0.6478, 0.6417], ["O", "4e", 0.0998, 0.1385, 0.5897], ["O", "4e", 0.149, 0.584, 0.8539], ["O", "4e", 0.1876, 0.0452, 0.7584], ["O", "4e", 0.2548, 0.5635, 0.5068], ["O", "4e", 0.417, 0.1972, 0.9178], ["O", "4e", 0.4365, 0.6224, 0.6876], ["O", "4e", 0.4937, 0.6988, 0.8964]], "relaxed_in": "r²SCAN+U (U = 2.3 eV on Co)", "starting_structure": "a calculated one from the Materials Project"}, "ground_state": {"method": "r²SCAN+U", "program": "dft", "energy_above_hull_meV_per_atom": 13, "magnetic_order": "antiferromagnetic"}, "notes_on_the_results": {"notes": ["Every transition is moved up by 0.97 eV, which makes the least direct gap 4.21 eV, as in HSE06. That is also its band gap, to within 0.02 eV.", "The transition across r²SCAN+U's least direct gap is forbidden or nearly so: its Kane energy 2|p|²/m is under 0.01 eV. The first transition at that point whose mean Kane energy is 1 eV or more lies 2.21 eV higher.", "Some polarisation reaches 1 per μm at 4.30 eV, and at 5.11 eV all of them do, a spread of 0.80 eV. The first polarisation lies along b and the last at 21° from c, 90° apart. In between, the strongest absorption falls back to 0.32 per μm, at 4.50 eV.", "Up to 11 eV, the mean ε₂, smoothed by 0.1 eV, has a peak of 2.5 at 8.1 eV."]}, "run_times": {"this_property": ["HSE06 single point (104 atoms, 4 k-points, spin-polarised): 4.9 min on 32 vCPUs (Intel Xeon).", "r²SCAN+U single point with independent-particle optics (104 atoms, 36 k-points, 18-point k-mesh for the optics, 895 bands, k·p interpolation between the k-points, spin-polarised): 11 min on 32 vCPUs (AMD EPYC).", "r²SCAN+U single point with independent-particle optics (104 atoms, 36 k-points, 1 k-point for the optics, 279 empty bands, spin-polarised): 62 min on 32 vCPUs (Intel Xeon).", "Together these used 42 vCPU-hours."]}}